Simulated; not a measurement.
{"formula": "La2NiPtO6", "space_group": "P2_1/c", "property": "electronic permittivity and Born charges", "method": {"name": "HSE06 perturbation theory, with the ions held, on the structure from r²SCAN+U (U = 2.4 eV on Ni), in its magnetic order", "program": "dft", "known_error": "In our tests of HSE06 on 15 magnetic insulators, beside four in which it gave no value or didn't finish, the electronic permittivity was typically 6% from the measured one, and no crystal's mean error was much over 10%, except in two compounds of Eu, whose values were 20 and 51% too high."}, "notes": ["The indices and the reflectance, at normal incidence, hold well below the gap and above the vibrations, and the polarisability is by Clausius and Mossotti's relation. A single permittivity is a mean over directions, and the single index and the reflectance follow from the mean electronic permittivity. The principal indices are listed lowest first, and the birefringence is their spread.", "Tensors have x along a and y in the plane of a and b, and a Born tensor is that of the atom at its site's listed position, with a row for each direction of the field. An element's sites are numbered in the structure's order.", "The structure's stability wasn't tested in HSE06.", "The values leave out spin–orbit coupling.", "The remaining notes are on the crystal's structure and ground state.", "In our tests on oxides of divalent Mn or Ni, the gap in r²SCAN with a U was mostly too narrow, by up to 1.8 eV.", "With spin–orbit coupling a gap in r²SCAN+U is usually too narrow, so it needn't be nearer the real one than the gap without.", "r²SCAN+U can choose the wrong magnetic order, or give one to a crystal that really has none."], "caution": "Some of these results are doubtful; see the notes after them.", "structure": {"cell": {"a": 5.572, "b": 5.669, "c": 9.666, "beta": 125.1}, "sites": [["La", "4e", 0.2387, 0.0488, 0.7495], ["Ni", "2a", 0, 0, 0], ["Pt", "2d", 0.5, 0, 0.5], ["O", "4e", 0.1616, 0.2046, 0.4539], ["O", "4e", 0.2508, 0.7092, 0.4533], ["O", "4e", 0.3386, 0.02, 0.2516]], "relaxed_in": "r²SCAN+U (U = 2.4 eV on Ni)", "starting_structure": "a calculated one from the Open Quantum Materials Database"}, "values": {"electronic_permittivity": 5.34, "refractive_index": 2.31, "principal_refractive_indices": [2.293, 2.316, 2.322], "birefringence": 0.028, "reflectance_below_the_gap": 0.157, "electronic_polarisability_Å3_per_formula_unit": 17.6, "electronic_permittivity_tensor": [[5.37, 0, 0.05], [0, 5.36, 0], [0.05, 0, 5.28]], "born_charges_e": [{"site": "La", "mean": 4.28, "tensor": [[4.42, 0.32, 0.23], [0.24, 4.27, 0.04], [-0.15, 0.28, 4.14]]}, {"site": "Ni", "mean": 2.52, "tensor": [[2.47, 0.26, -0.39], [-0.25, 2.59, 0.08], [0.34, 0.15, 2.51]]}, {"site": "Pt", "mean": 2.71, "tensor": [[2.7, 0.17, 0.24], [-0.03, 2.68, -0.07], [-0.08, -0.04, 2.75]]}, {"site": "O1", "mean": -2.29, "tensor": [[-2.67, 0.49, -0.14], [0.56, -2.3, 0.1], [-0.16, 0.01, -1.9]]}, {"site": "O2", "mean": -2.3, "tensor": [[-2.21, -0.59, -0.3], [-0.51, -2.83, -0.42], [-0.22, -0.3, -1.87]]}, {"site": "O3", "mean": -2.3, "tensor": [[-2.13, 0.26, 0.29], [0.29, -1.77, 0.14], [0.4, 0.12, -3.01]]}]}, "ground_state": {"method": "r²SCAN+U", "program": "dft", "energy_above_hull_meV_per_atom": 0, "magnetic_order": "antiferromagnetic"}, "notes_on_the_results": {"notes": ["The field's k-mesh was a little too coarse. So HSE06's response is corrected by half of the change that PBEsol+U shows from that mesh to a converged one, since HSE06's electronic permittivity changed by about that share in our tests. Uncorrected, the mean electronic permittivity is 5.30.", "The remaining notes are on the crystal's structure and ground state.", "The ground state's band edges weren't searched for again with spin–orbit coupling, so its gap with that may be too wide."]}, "run_times": {"this_property": ["HSE06 single point (40 atoms, 12 k-points, spin-polarised): 1.8 min on 16 vCPUs (AMD EPYC).", "HSE06 DFPT permittivity and Born charges with their ground state (40 atoms, 12 k-points, spin-polarised): 50 min on 32 vCPUs (AMD EPYC).", "PBEsol+U single point (40 atoms, 16 k-points, spin-polarised): 50 s on 4 vCPUs (AMD EPYC).", "PBEsol+U single point (40 atoms, 80 k-points, spin-polarised): 36 s on 16 vCPUs (AMD EPYC).", "PBEsol+U single point with band energies, 3 runs (40 atoms, 80 k-points, spin-polarised): from 37 s (bands at 17 k-points) to 63 s (bands at 38 k-points) on 16 vCPUs (AMD EPYC), summing to 2.6 min.", "PBEsol+U DFPT permittivity and Born charges with their ground state (40 atoms, 12 k-points, spin-polarised): 11 min on 16 vCPUs (Intel Xeon).", "PBEsol+U DFPT permittivity and Born charges with their ground state (40 atoms, 32 k-points, 128-point k-mesh for the field's response in a reduced basis, spin-polarised): 11 min on 32 vCPUs (AMD EPYC).", "Together these used 37 vCPU-hours."]}}